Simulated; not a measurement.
{"material": "amorphous SiO₂/largely crystalline HfO₂ with an oxide layer of 75% Li and 25% Th", "family": "dipole layers between amorphous silica and largely crystalline hafnia", "design": {"dopant": "Th", "codopant": "Li", "share": 75}, "added_cations_1e14_per_cm2": {"Li": 5.44, "Th": 1.81}, "method": "Learned potentials made this structure. NEP89 quenched the two films, and PET-MAD relaxed them, and then, with every mass set to 25 u, melted the middle of the stack at 5000 K, held it at 3200 K for 4.5 ps, cooled it to 1400 K in 9 ps and then to 100 K, and relaxed it. r²SCAN at 500 eV (PAW, Γ point, dipole correction) then relaxed it for up to 12 steps, towards 0.12 eV/Å. Atoms tagged 0 stayed where the potentials put them, and those tagged 2 moved as one body. The undoped stacks' and crystalline oxides' values were calculated beforehand in the DFT code, with the same PAW files. A threshold shift is the vacuum step of a blank, which is the same stack with a layer of HfO₂, less this stack's.", "check_against_measurements": "This method missed its check: for six elements, differences between mean shifts were 0.32 V off, where 0.25 was allowed and predicting no change gives 0.44. That supports a large change's direction, and not its size. The other quantities are unchecked. No measured shift was compared for Li. No measured shift was compared for Th.", "limits": "There is no silicon channel, gate metal or fixed charge, and the layer was put at the interface by hand. The potentials have no explicit long-range electrostatics. PET-MAD's energies favour large dipoles more than r²SCAN's do, so it probably exaggerates differences between layers. The slab's free faces can set its gap. The melt's height is fixed by an assumed volume for each oxide, which the added thickness mostly repeats.", "note": "This is one small glass. Its step scatters from glass to glass by 0.6 to 1.2 V, depending on the layer, so only the mean of many is a prediction. A state's shares are as the DFT code divides it among the atoms, and another division would give other shares.", "zero_of_the_shifts": "The blank only adds HfO₂ to HfO₂, which should shift nothing, yet its vacuum step lies 0.26 ± 0.05 V from that of the stack with no layer, for an unknown cause. So the zero of these shifts is unsure by about that much, and those from the blank were mostly more negative than the measured ones.", "threshold_shift_of_all_cells_V": {"mean": -0.895, "standard_error": 0.072, "cells": 128, "mean_from_the_stack_with_no_layer": -0.631}, "r2SCAN": {"vacuum_step_hafnia_less_silica_eV": -1.406, "slab_gap_eV": 3.567, "highest_filled_state_shares": {"Si": 0.05, "O": 0.93, "Hf": 0.0, "Th": 0.0, "Li": 0.01}, "lowest_empty_state_shares": {"Si": 0.0, "O": 0.43, "Hf": 0.33, "Th": 0.23, "Li": 0.01}, "threshold_shift_V": -0.676, "largest_force_left_eV_per_angstrom": 0.281, "dopants": {"Li": {"effective_coordination_number": 3.1, "oxygen_bond_angstrom": 1.954, "share_of_its_oxygens_on_Si": 0.47, "share_of_its_oxygens_on_Hf": 0.88}, "Th": {"effective_coordination_number": 5.23, "oxygen_bond_angstrom": 2.323, "share_of_its_oxygens_on_Si": 0.3, "share_of_its_oxygens_on_Hf": 0.7}}, "Si_O_Si_bridges": 40, "oxygens_on_one_Si": 16, "O_O_bonds": 0}, "structure_from_the_learned_potentials": {"cell_angstrom": [10.5, 10.5, 28.0], "elements": "Si Si Si O O Si O Si O O O O O Si O Si O Si O O O Si O O Si O O O O O Si Si Si O Si Si O Si O O O O Si O Si O O O O O Si Si O O O Si Si O O O Si O O Si O O O O O O O O Hf O O O Hf O O O O O O O O O O O Hf Hf O O O O Hf O Hf Hf Hf Hf Hf O O O O Hf O Hf O Hf Hf O O O O Hf O O Hf O Hf Hf Hf O O Hf Hf O Hf Hf O O O O Hf O O O O O O O O O O O Th O Li Li Li O Li Li Th Li O O O", "tags": "100000100111101010100010000011111100110000011010001111111110111101101000122212212212222111111221112121211212122211211122211221112212212111221221111111111111111", "positions_angstrom": [[4.324, 4.966, 11.502], [4.351, 6.326, 8.904], [2.448, 8.462, 8.055], [2.838, 4.144, 6.215], [7.627, 9.33, 5.357], [5.653, 1.527, 7.805], [5.176, 0.755, 9.098], [7.677, 0.293, 6.052], [6.146, 0.677, 6.485], [1.449, 3.572, 10.486], [5.911, 7.566, 11.726], [3.851, 6.088, 10.424], [2.42, 0.9, 18.313], [7.079, 5.138, 6.158], [1.316, 9.706, 14.497], [1.261, 4.443, 6.465], [2.848, 1.204, 10.234], [0.442, 7.311, 6.406], [3.908, 5.501, 12.96], [1.574, 8.473, 6.672], [0.241, 3.421, 5.664], [9.214, 2.897, 5.98], [9.421, 3.87, 9.893], [8.537, 1.519, 5.321], [8.112, 7.9, 5.988], [5.745, 7.101, 8.746], [7.882, 7.853, 7.608], [10.353, 6.924, 7.857], [1.988, 2.008, 12.591], [9.444, 9.854, 12.207], [0.096, 7.461, 9.397], [8.8, 9.873, 10.667], [6.943, 6.325, 11.47], [0.301, 6.044, 10.241], [7.291, 6.694, 8.598], [4.309, 4.074, 6.894], [5.691, 9.876, 13.155], [5.861, 9.201, 11.651], [3.362, 9.729, 8.403], [4.557, 2.524, 7.206], [8.149, 4.062, 5.596], [8.451, 0.153, 7.47], [8.473, 1.536, 8.338], [9.51, 8.585, 9.934], [3.874, 0.07, 9.714], [7.405, 5.312, 7.749], [1.464, 8.327, 9.349], [3.285, 7.091, 7.97], [7.002, 2.208, 8.408], [9.685, 7.836, 5.553], [5.966, 0.726, 14.118], [2.758, 5.488, 14.089], [7.799, 6.538, 10.1], [3.88, 3.441, 11.264], [8.075, 5.84, 12.491], [0.855, 0.462, 15.397], [9.267, 8.67, 13.378], [8.946, 0.859, 9.866], [0.081, 6.471, 16.712], [4.376, 4.826, 8.328], [2.498, 2.53, 11.182], [5.977, 4.981, 11.509], [7.184, 9.694, 10.836], [0.355, 4.415, 9.601], [0.984, 4.418, 8.085], [4.471, 9.604, 10.885], [4.611, 0.969, 14.949], [9.368, 2.627, 7.578], [7.189, 0.234, 15.126], [7.318, 6.586, 5.423], [1.026, 5.926, 5.827], [5.529, 4.662, 5.968], [1.112, 9.936, 18.576], [3.77, 6.484, 20.856], [6.257, 1.237, 22.616], [3.77, 9.983, 20.858], [10.024, 5.302, 12.899], [6.299, 6.484, 20.659], [1.052, 6.48, 20.68], [5.188, 4.865, 18.931], [6.256, 4.735, 22.613], [3.457, 1.23, 22.676], [5.152, 1.154, 18.831], [8.697, 8.232, 22.679], [1.011, 4.73, 22.636], [6.257, 8.24, 22.609], [9.026, 2.977, 20.864], [9.304, 5.173, 14.782], [6.215, 9.991, 18.488], [3.639, 8.017, 17.651], [5.188, 8.19, 19.075], [10.445, 1.165, 19.109], [5.112, 6.649, 16.936], [6.299, 9.991, 20.655], [2.308, 6.481, 22.259], [10.14, 1.282, 14.683], [1.004, 6.684, 18.562], [9.432, 4.714, 16.773], [10.144, 1.228, 21.159], [8.684, 1.198, 16.159], [7.55, 9.982, 22.243], [10.242, 8.303, 18.97], [1.053, 9.982, 20.678], [5.202, 2.982, 16.803], [0.051, 3.037, 16.896], [2.308, 2.979, 22.259], [9.332, 8.795, 15.049], [10.141, 4.728, 21.162], [7.263, 8.175, 17.485], [7.549, 6.481, 22.246], [2.308, 9.981, 22.26], [9.026, 9.98, 20.862], [0.173, 4.756, 18.879], [2.803, 3.265, 17.654], [6.301, 2.98, 20.656], [1.105, 2.736, 18.572], [6.444, 2.036, 13.324], [7.887, 0.306, 17.791], [7.549, 2.978, 22.245], [3.457, 8.231, 22.675], [4.888, 4.733, 21.14], [4.142, 4.665, 17.106], [6.465, 6.459, 18.522], [1.054, 2.975, 20.677], [3.772, 2.982, 20.86], [0.83, 7.89, 15.241], [3.963, 1.39, 16.94], [9.222, 3.462, 12.778], [4.887, 8.235, 21.137], [4.889, 1.233, 21.139], [2.415, 8.321, 19.191], [1.012, 8.232, 22.636], [8.695, 4.728, 22.677], [3.229, 4.518, 15.285], [10.142, 8.231, 21.161], [7.926, 5.321, 17.897], [2.167, 1.382, 15.672], [0.018, 0.046, 16.785], [1.013, 1.233, 22.636], [8.699, 1.228, 22.678], [8.083, 3.086, 15.985], [9.027, 6.48, 20.867], [3.456, 4.732, 22.674], [4.713, 9.749, 17.042], [6.536, 5.97, 14.827], [7.732, 8.244, 13.288], [6.735, 8.026, 15.22], [1.372, 4.912, 13.48], [2.987, 1.061, 13.872], [8.781, 2.739, 11.052], [1.764, 3.246, 15.664], [10.377, 7.45, 13.229], [6.045, 2.966, 18.702], [0.165, 2.14, 13.088], [7.254, 4.025, 13.996], [8.949, 9.029, 17.678], [2.75, 6.111, 17.793], [2.502, 6.974, 14.685], [1.785, 8.614, 16.901]]}, "structure_after_r2SCAN": {"cell_angstrom": [10.5, 10.5, 28.0], "elements": "Si Si Si O O Si O Si O O O O O Si O Si O Si O O O Si O O Si O O O O O Si Si Si O Si Si O Si O O O O Si O Si O O O O O Si Si O O O Si Si O O O Si O O Si O O O O O O O O Hf O O O Hf O O O O O O O O O O O Hf Hf O O O O Hf O Hf Hf Hf Hf Hf O O O O Hf O Hf O Hf Hf O O O O Hf O O Hf O Hf Hf Hf O O Hf Hf O Hf Hf O O O O Hf O O O O O O O O O O O Th O Li Li Li O Li Li Th Li O O O", "tags": "100000100111101010100010000011111100110000011010001111111110111101101000122212212212222111111221112121211212122211211122211221112212212111221221111111111111111", "positions_angstrom": [[4.464, 4.938, 11.33], [4.351, 6.326, 8.904], [2.448, 8.462, 8.055], [2.838, 4.144, 6.215], [7.627, 9.33, 5.357], [5.653, 1.527, 7.805], [5.192, 0.748, 9.096], [7.677, 0.293, 6.052], [6.146, 0.677, 6.485], [1.5, 3.558, 10.459], [6.083, 7.633, 11.831], [3.842, 6.139, 10.42], [3.094, 1.234, 17.966], [7.079, 5.138, 6.158], [2.074, 10.104, 14.264], [1.261, 4.443, 6.465], [2.867, 1.168, 10.227], [0.442, 7.311, 6.406], [4.094, 5.307, 12.835], [1.574, 8.473, 6.672], [0.241, 3.421, 5.664], [9.214, 2.897, 5.98], [9.434, 3.821, 9.932], [8.537, 1.519, 5.321], [8.112, 7.9, 5.988], [5.745, 7.101, 8.746], [7.882, 7.853, 7.608], [10.353, 6.924, 7.857], [2.334, 2.232, 12.582], [9.591, 10.045, 12.05], [0.124, 7.438, 9.393], [8.899, 9.924, 10.557], [7.045, 6.353, 11.441], [0.301, 6.024, 10.26], [7.291, 6.694, 8.598], [4.309, 4.074, 6.894], [6.004, 10.025, 12.996], [5.989, 9.243, 11.54], [3.362, 9.729, 8.403], [4.557, 2.524, 7.206], [8.149, 4.062, 5.596], [8.451, 0.153, 7.47], [8.473, 1.536, 8.338], [9.579, 8.591, 9.908], [3.9, 0.049, 9.703], [7.405, 5.312, 7.749], [1.499, 8.288, 9.362], [3.285, 7.091, 7.97], [7.002, 2.208, 8.408], [9.685, 7.836, 5.553], [6.467, 0.939, 13.787], [2.964, 5.692, 13.913], [7.88, 6.624, 10.073], [4.058, 3.44, 10.921], [8.124, 5.876, 12.5], [1.523, 0.864, 15.118], [9.605, 8.934, 13.271], [9.015, 0.884, 9.792], [0.594, 6.879, 16.394], [4.376, 4.826, 8.328], [2.658, 2.585, 11.072], [6.086, 5.05, 11.219], [7.287, 9.672, 10.683], [0.354, 4.374, 9.603], [0.984, 4.418, 8.085], [4.549, 9.581, 10.858], [5.164, 1.352, 14.628], [9.368, 2.627, 7.578], [7.644, 0.43, 14.809], [7.318, 6.586, 5.423], [1.026, 5.926, 5.827], [5.529, 4.662, 5.968], [1.691, 10.374, 18.279], [4.419, 6.936, 20.539], [6.906, 1.69, 22.298], [4.419, 10.435, 20.54], [10.146, 5.522, 12.833], [6.948, 6.936, 20.341], [1.701, 6.932, 20.362], [5.802, 5.256, 18.593], [6.905, 5.187, 22.295], [4.107, 1.682, 22.359], [5.893, 1.608, 18.369], [9.346, 8.684, 22.361], [1.661, 5.182, 22.318], [6.906, 8.692, 22.291], [9.676, 3.429, 20.547], [9.406, 5.541, 14.742], [6.832, 10.369, 18.136], [4.188, 8.449, 17.471], [5.842, 8.627, 18.788], [11.13, 1.649, 18.778], [5.61, 7.091, 16.756], [6.948, 10.443, 20.337], [2.958, 6.933, 21.942], [10.786, 1.656, 14.433], [1.588, 7.104, 18.234], [10.056, 5.061, 16.585], [10.793, 1.681, 20.841], [9.276, 1.206, 15.77], [8.199, 10.434, 21.926], [10.835, 8.727, 18.667], [1.703, 10.434, 20.361], [5.867, 3.499, 16.155], [0.926, 3.618, 16.562], [2.958, 3.432, 21.941], [9.982, 9.42, 14.79], [10.79, 5.181, 20.844], [7.806, 8.38, 17.037], [8.199, 6.934, 21.928], [2.958, 10.433, 21.942], [9.675, 10.432, 20.545], [0.762, 5.199, 18.6], [3.717, 3.597, 17.574], [6.95, 3.432, 20.339], [1.863, 3.166, 18.226], [7.022, 2.179, 12.925], [8.604, 0.397, 17.48], [8.198, 3.43, 21.928], [4.106, 8.683, 22.358], [5.537, 5.186, 20.822], [4.74, 5.11, 16.691], [7.071, 6.812, 18.26], [1.703, 3.427, 20.359], [4.421, 3.434, 20.543], [1.382, 8.324, 14.93], [4.59, 1.848, 16.607], [9.495, 3.694, 12.834], [5.536, 8.687, 20.82], [5.538, 1.685, 20.821], [3.004, 8.77, 18.976], [1.662, 8.684, 22.319], [9.345, 5.18, 22.359], [3.382, 4.872, 15.23], [10.792, 8.683, 20.844], [8.474, 5.579, 17.675], [2.796, 1.811, 15.422], [0.703, 0.419, 16.495], [1.662, 1.685, 22.318], [9.348, 1.68, 22.36], [8.784, 3.126, 15.926], [9.676, 6.933, 20.549], [4.105, 5.185, 22.356], [5.326, 10.069, 16.689], [6.418, 5.985, 14.734], [8.132, 8.323, 13.329], [6.77, 8.152, 14.974], [1.511, 5.122, 13.467], [3.512, 1.207, 13.633], [8.554, 2.972, 11.255], [1.973, 3.492, 14.877], [10.696, 7.707, 13.11], [6.786, 3.472, 18.383], [0.441, 2.414, 12.772], [7.5, 4.093, 14.257], [9.522, 9.107, 17.28], [3.344, 6.512, 17.558], [2.911, 7.283, 14.222], [2.338, 8.894, 16.658]]}, "run_times": ["melt and quench of 2 cells with the learned potential PET-MAD, 64 runs (159 atoms): 2,558 to 6,768 s each on 4 vCPUs (AMD EPYC, Intel Xeon).", "r²SCAN relaxation, 128 runs (159 atoms): 116 to 1,027 s each on 16 vCPUs (AMD EPYC, Intel Xeon).", "HSE06 single point, 4 runs (159 atoms): 545 to 753 s each on 16 vCPUs (Intel Xeon)."]}